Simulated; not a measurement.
{"fragment": "CH2C(O)CHC(CH2)O", "formula": "C5H5O2", "face": "RuAl(110)", "about": "Part of a network of reactions for the thermal atomic layer deposition of RuAl on itself. The slab was cut from the crystal at rev-vdW-DF2's lattice (a = 2.993 Å), and is 6.3 Å thick, with its lowest 50% of atoms held and Al and Ru outermost. In rev-vdW-DF2 its surface energy is 42% above that of the lowest face that was tried, (100), at chemical potentials midway between those of the film's equilibria with its two neighbouring solids. In rev-vdW-DF2's tests of this slab with Cl, CO and an adatom, a finer k-mesh than the energies' moved an energy of adsorption by up to 0.007 eV (0.4%), a wider cell (where the site was the same) by 0.01 eV (0.6%), and more held layers by 0.05 eV (2.7%), where the percentages are of those energies' mean size. The clean slab has no moment in rev-vdW-DF2, but r²SCAN+rVV10 has a magnetic state that is 1 meV an atom lower, which isn't used.", "method": "Plane-wave PAW DFT. rev-vdW-DF2 made the structures and vibrations, from starts that learned potentials proposed, and r²SCAN+rVV10, optB88-vdW and RPBE are single points on those structures. optB88-vdW is close kin to rev-vdW-DF2, so their agreement shows little, and RPBE has no dispersion, so it binds large fragments too weakly. A star marks what is adsorbed. Each fragment is alone in its cell on a clean face, where a film that grows is crowded and rough. Energies are electronic, with no zero-point energy unless they say so. The slab is Al32Ru32, with its lowest 32 atoms held, in a cell of 1.01 nm² by 22.5 Å, with a dipole correction. Its k-mesh is 2×2 shifted for structures and 3×3 for energies, which are extrapolated from a Gaussian smearing of 0.2 eV. Each energy had a search for lower electronic states. rev-vdW-DF2's also tested for a magnet, and the other methods have spin only where it found one. Free molecules and solids were relaxed in rev-vdW-DF2 too, in cells and meshes of their own, and each method has one cutoff for them and the slab. Atoms count as bonded within 1.22 times the sum of their covalent radii plus 0.1 Å, and hollows of different stacking aren't told apart. Wavenumbers are with the slab held still, so by the reduced mass the stretch of a bond to one of its atoms is too low, by up to about half where that atom is much the lighter.", "search": "The learned potential PET-MAD relaxed 112 starts, which were made by docking it at random sites. It then tried 96 changes to the lowest. Another learned potential relaxed 144 more starts. DFT relaxed 5 of the proposed structures.", "known_errors": ["Against 9 binding energies of H, O and small molecules on Ru, Rh and Ir, derived from measurements, the mean absolute error was 0.33 eV (29% of the mean size) in rev-vdW-DF2, 0.49 (43%) in r²SCAN+rVV10, 0.33 (29%) in optB88-vdW and 0.29 (25%) in RPBE. In rev-vdW-DF2, all of them were too strong. RPBE's error is mostly that of NH₃ and two alkanes, which it binds too weakly or not at all. In rev-vdW-DF2, 7 differences between them of over 0.2 eV (0.61 on average) were 25% off, and 100% had the right sign. So rev-vdW-DF2 missed our pass mark (0.2 eV and 25%, with differences under 50% off and 85% right in sign). Trends between faces are barely tested. No measured case had a halogen, a precursor or a large ligand, or was on Mo or a compound.", "A random 75 early fragments were searched again, about three times as hard and from another seed. In rev-vdW-DF2 that found a state over 0.1 eV lower (3% of a mean formation energy) in 6 of them, by at most 0.8 eV. The larger ones among them had had about 50 to 65 starts on PET-MAD, where later ones have 112."], "first_starts_that_became_something_else_on_PET-MAD": {"cyclo[C(O)CH2CH2C(O)CH]*": 3, "cyclo[C(O)CH(C(CH2)(O))CH2]*": 1, "CH2CCHC(CH2)O* + O*": 1}, "formation_energy_eV": {"reaction": "5 CH4(g) + 2 H2O(g) → CH2C(O)CHC(CH2)O* + 9.5 H2(g)", "rev-vdW-DF2": 4.33, "r²SCAN+rVV10": 4.88, "optB88-vdW": 4.28, "RPBE": 7.0, "range": "2.72 eV, 53% of their mean size (0.60 eV without RPBE)", "signs": "agree"}, "in_rev-vdW-DF2": {"bonded": "C to 1 Ru (×5); O to 1 Al and 1 Ru; O to 2 Al", "bonds_to_the_slab_Å": {"C1–Ru(s)": [2.26], "C4–Ru(s)": [2.13], "O5–Al(s)": [1.92], "O5–Ru(s)": [2.27], "C6–Ru(s)": [2.26], "C8–Ru(s)": [2.14], "C9–Ru(s)": [2.21], "O12–Al(s)": [1.93, 2.21]}, "own_bonds_Å": {"C1–C4": 1.43, "C4–O5": 1.37, "C4–C6": 1.47, "C6–C8": 1.43, "C8–C9": 1.46, "C8–O12": 1.38}, "bader_charge_e": -1.85, "bader_charges_e": {"C1": -0.15, "C4": 0.47, "O5": -1.21, "C6": -0.11, "C8": 0.42, "C9": -0.15, "O12": -1.3}, "work_function_eV": {"clean": 4.91, "with_it": 4.38}, "d_band_centre_of_the_bonded_atoms_when_clean_eV": -0.83, "largest_move_of_a_slab_atom_Å": 0.27, "wavenumbers_cm-1": "123 134 157 210 290 310 321 332 351 404 426 506 561 598 616 669 733 809 846 862 894 949 960 1007 1123 1233 1246 1278 1390 1421 1449 2950 3021 3025 3056 3116", "poses_and_their_eV_above_it_on_the_structures_mesh": [["C to 2 Ru; H to 1 Ru; C to 1 Ru (×3); O to 1 Al (×2); C to 1 Al and 1 Ru", -0.01], ["C to 1 Ru (×5); O to 1 Al and 1 Ru; O to 2 Al", 0.0], ["C to 1 Ru (×4); C to 1 Al and 1 Ru; O to 1 Al and 1 Ru; O to 1 Al", 0.09], ["C to 1 Ru (×3); C to 1 Al and 1 Ru (×2); O to 1 Al (×2)", 0.18]], "structure_Å": "C1 0.00 0.00 2.30; H2 0.93 -0.45 2.67; H3 -0.92 -0.44 2.69; C4 0.00 1.40 2.02; O5 -1.23 1.90 1.69; C6 1.20 2.25 2.10; H7 2.06 1.80 2.60; C8 1.24 3.67 1.92; C9 2.36 4.58 2.13; H10 2.07 5.50 2.65; H11 3.20 4.10 2.64; O12 0.07 4.24 1.43; Ru(s) -0.36 0.50 0.13; Al(s) -1.35 3.09 0.19; Ru(s) 1.40 2.89 -0.07; Ru(s) 3.04 5.35 0.17; Al(s) 0.43 5.48 0.00"}, "run_times": ["a search for a fragment's poses with the learned potential PET-MAD (76 atoms): 403 s on 16 vCPUs (AMD EPYC).", "relaxations with a learned potential, and not DFT (76 atoms): 12 s on one shared H100.", "rev-vdW-DF2 relaxation of a slab, 6 runs (64 to 76 atoms): 22 to 100 s each on 16 vCPUs (AMD EPYC, Intel Xeon).", "rev-vdW-DF2 single point on a slab, with a search for lower electronic states, 4 runs (64 to 76 atoms): 40 to 566 s each on 16 vCPUs (AMD EPYC, Intel Xeon).", "r²SCAN+rVV10 single point on a slab, with a search for lower electronic states, 2 runs (64 to 76 atoms): 60 to 179 s each on 16 vCPUs (AMD EPYC, Intel Xeon).", "optB88-vdW single point on a slab, with a search for lower electronic states, 2 runs (64 to 76 atoms): 61 to 65 s each on 16 vCPUs (Intel Xeon).", "RPBE single point on a slab, with a search for lower electronic states, 2 runs (64 to 76 atoms): 22 to 63 s each on 16 vCPUs (Intel Xeon).", "rev-vdW-DF2 force constants of an adsorbate by finite differences in the DFT code, 2 runs (76 atoms): 367 to 570 s each on 16 vCPUs (AMD EPYC)."]}